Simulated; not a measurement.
{"formula": "Hg2SiTe4", "space_group": "I-4", "property": "band gap", "method": {"name": "HSE06, without phonons or spin–orbit coupling, but for the values that name the coupling", "program": "dft", "known_error": "In our tests on 150 semiconductors to which it gave 1 to 4 eV, HSE06 missed the measured gap by 0.3 eV on average, and was up to about 1 eV too narrow in ionic ones."}, "notes": ["The change that spin–orbit coupling makes to the gap is from HSE06 made self-consistent with it.", "In our tests on 16 gaps under 4 eV, HSE06 with the coupling was 0.2 eV narrower than measured on average, and it can be 1 eV narrower in an ionic crystal."], "structure": {"cell": {"a": 6.092, "c": 12.089}, "sites": [["Hg", "2a", 0, 0, 0], ["Hg", "2c", 0, 0.5, 0.25], ["Si", "2b", 0, 0, 0.5], ["Te", "8g", 0.1933, 0.2588, 0.6315]], "relaxed_in": "r²SCAN+rVV10", "starting_structure": "a calculated one, made by putting other elements into a structure from the Materials Project or the Crystallography Open Database and relaxing it with the learned potential PET-OMat"}, "values": {"band_gap_eV": 1.26, "gap_type": "direct", "valence_top_at": "Γ", "conduction_bottom_at": "Γ", "least_direct_gap_eV": 1.26, "band_gap_with_spin_orbit_eV": 0.98, "least_direct_gap_with_spin_orbit_eV": 0.98}, "ground_state": {"method": "r²SCAN+rVV10", "program": "dft", "energy_above_hull_meV_per_atom": 0, "band_gap_eV": 0.89, "band_gap_with_spin_orbit_eV": 0.64, "magnetic_order": "none"}, "run_times": {"this_property": ["HSE06 single point with band energies (7 atoms, 75 k-points, bands at 4 k-points): 26 s on 16 vCPUs (AMD EPYC).", "HSE06 single point (7 atoms, 16 k-points): 17 s on 16 vCPUs (Intel Xeon).", "HSE06+SOC single point (7 atoms, 16 k-points): 25 s on 16 vCPUs (AMD EPYC).", "Together these used 18 vCPU-minutes."]}}